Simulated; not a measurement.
{"formula": "C8H4N4S2", "space_group": "P2_1/c", "property": "orbital make-up of the electronic states", "method": {"name": "r²SCAN+rVV10, with Löwdin's projections of the states", "program": "our DFT code", "known_error": "In our tests on 61 crystals, our DFT code and VASP agreed within 0.05 eV on a centre and 1 point on a share nine times in ten, but another choice of orbitals often changes a share by 10 to 60% of itself, and typically moves a centre by 0.1 eV, or by 0.3 for an early metal's d and 0.7 for a metal's p."}, "notes": ["Our DFT code projects the states on free atoms' orbitals, made orthogonal by Löwdin's method, and our own script averages over energy, so counts and shares are approximate.", "A shell's centre is the mean energy of the middle 80% of its filled states, over all its element's atoms, and its marks are the means around their 10% and 90% points. Its count includes its share of the bonds, so a formally empty shell has one too.", "Energies are from the valence-band top, and states are counted down to −12 eV. A shell may have gaps between its marks, so its centre is a mean and needn't be a level. Weight in a distant band can pull a mark far out, and the centre too.", "The shares of the highest filled and the lowest empty state are means over any states that are degenerate with them. Those within 0.3 eV can differ, since a flatter band nearby can outweigh that state.", "The rest of the states lies in shells that aren't named, such as most elements' outer s, or in no orbital, as between the atoms."], "caution": "Some of these results are doubtful; see the notes after them.", "structure": {"cell": {"a": 3.836, "b": 7.757, "c": 14.121, "beta": 98.11}, "sites": [["C", "4e", 0.089, 0.1487, 0.184], ["C", "4e", 0.1021, 0.1074, 0.5943], ["C", "4e", 0.1194, 0.6878, 0.9806], ["C", "4e", 0.1375, 0.5715, 0.3888], ["H", "4e", 0.1796, 0.0811, 0.25], ["H", "4e", 0.2404, 0.0574, 0.8821], ["N", "4e", 0.2043, 0.1903, 0.6757], ["N", "4e", 0.2406, 0.6545, 0.4706], ["S", "4e", 0.2713, 0.6034, 0.0946]], "relaxed_in": "r²SCAN+rVV10", "starting_structure": "a measured one from the Crystallography Open Database"}, "values": {"filled_shells": {"C 2p": {"electrons_per_atom": 2.4, "centre_eV": -6.05, "lower_mark_eV": -10.1, "upper_mark_eV": -2.0}, "H 1s": {"electrons_per_atom": 0.6, "centre_eV": -6.52, "lower_mark_eV": -9.2, "upper_mark_eV": -3.6}, "N 2p": {"electrons_per_atom": 3.3, "centre_eV": -4.33, "lower_mark_eV": -9.2, "upper_mark_eV": -1.4}, "S 3p": {"electrons_per_atom": 3.8, "centre_eV": -3.93, "lower_mark_eV": -7.6, "upper_mark_eV": -0.7}}, "shares_within_0.3_eV_of_the_valence_band_top_percent": {"S 3p": 57, "C 2p": 37, "N 2p": 5, "the rest": 1}, "shares_within_0.3_eV_of_the_conduction_band_bottom_percent": {"N 2p": 48, "C 2p": 42, "S 3p": 4, "the rest": 6}, "shares_of_the_highest_filled_state_percent": {"S 3p": 60, "C 2p": 36, "N 2p": 3, "the rest": 1}, "shares_of_the_lowest_empty_state_percent": {"N 2p": 50, "C 2p": 40, "S 3p": 4, "the rest": 7}}, "ground_state": {"method": "r²SCAN+rVV10", "program": "our DFT code", "energy_above_hull_meV_per_atom": 298, "magnetic_order": "none"}, "notes_on_the_results": {"notes": ["What a shell has below the lowest energy that is counted, as in the 2s bands of N, O and F, is left out, so its count can be short. That limit may run through a band here, so the marks and centres of C 2p may depend on it.", "The remaining notes are on the crystal's structure and ground state.", "In our tests on crystals of molecules, so narrow a gap in r²SCAN+rVV10 was typically 25 to 40% narrower than HSE06's, which may itself be too narrow."]}, "run_times": {"this_property": ["Our DFT code, r²SCAN+rVV10 single point with density of states (36 atoms, 84 k-points, 420-point k-mesh for the density of states): 31 s on 16 vCPUs (AMD EPYC)."]}}